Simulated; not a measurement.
{"formula": "Ca2YSe3", "space_group": "Immm", "property": "optical response and colour of a metal", "method": {"name": "r²SCAN+rVV10", "program": "dft", "known_error": "In our tests on 21 metals, its reflectance near 633 nm missed the measured one by 4 percentage points in the median, but by 19 to 28 in copper, TiN and AuAl₂, and in an earlier test by 38 in VN."}, "notes": ["The spectrum is that of independent particles, without local fields or spin–orbit coupling. The free electrons' damping isn't calculated, but taken as 0.1 eV. The transitions between bands are smeared by 0.1 eV, and their lifetimes, which would smooth peaks and dips, are left out.", "A reflectance is a flat surface's at normal incidence, and the colour is that of its mirror reflection in daylight. They and ε are means over polarisations. The film is free-standing and has that mean ε, and the sunlight is AM1.5G. The sphere is far smaller than the wavelength, and a value for a range is a mean over photon energy. The dip is the lowest clear local minimum from 390 to 750 nm, and its place is only rough.", "The lowest plasmon is taken as the first energy at which ε₁ rises through zero with an ε₂ under 2, or under 5 if that zero is sharp. The strongest peak of energy loss can lie far higher."], "caution": "The crystal's structure or ground state is in some doubt; see the notes after the results.", "values": {"unscreened_plasma_energy_of_free_electrons_eV": 3.81, "least_unscreened_plasma_energy_over_polarisations_eV": 3.45, "polarisation_of_plasmon_and_onset": "along a", "lowest_plasmon_eV": 1.73, "interband_onset_eV": null, "width_of_clear_window_above_plasmon_eV": 1.61, "reflectance_percent": {"450 nm": 13, "550 nm": 7, "633 nm": 4, "650 nm": 3}, "permittivity_at_633_nm": {"ε1": 1.7, "ε2": 0.7}, "dip_in_reflectance": {"wavelength_nm": 660, "reflectance_percent": 3}, "interband_ε2": {"0.5 eV": 0.49, "0.75 eV": 0.16, "1 eV": 2.7, "1.25 eV": 1.4, "1.5 eV": 0.85, "2 eV": 0.5, "3 eV": 0.46, "5 eV": 6.4}, "colour_CIELAB": {"L*": 32, "a*": -3, "b*": -17, "C*": 18}, "sunlight_absorbed_by_an_opaque_piece_percent": 62, "daylight_through_a_10_nm_film_percent": 93, "width_of_hyperbolic_range_eV": 0.0, "absorption_of_a_small_sphere_in_water_um2_per_um3": {"400 to 700 nm": 3.4, "700 to 1350 nm": 31}, "mean_interband_ε2_from_800_to_2500_nm": 1.1}, "structure": {"cell": {"a": 4.108, "b": 5.821, "c": 12.414}, "sites": [["Ca", "4i", 0, 0, 0.3321], ["Y", "2a", 0, 0, 0], ["Se", "2d", 0.5, 0, 0.5], ["Se", "4j", 0.5, 0, 0.1639]], "relaxed_in": "r²SCAN+rVV10", "starting_structure": "a calculated one from the Alexandria database"}, "ground_state": {"method": "r²SCAN+rVV10", "program": "dft", "energy_above_hull_meV_per_atom": 20, "magnetic_order": "none"}, "notes_on_the_results": {"notes": ["The free electrons' plasma energy is 3.81 eV (4.1 along a, 3.9 along b and 3.5 along c). The plasmon is given for light polarised along a, where the crystal conducts best. With the transitions between bands, the lowest plasmon lies at 1.73 eV, where that polarisation's ε₁ rises through zero and ε₂, with the free electrons' part, is 0.53. By axis, the lowest plasmons are: 1.73 eV along a, 1.65 eV along b and 1.63 eV along c.", "Up to 8 eV, the mean ε₂ of the transitions between bands has local peaks of 2.6 at 1.1 eV and 7.5 at 7.2 eV. For light polarised along a, the ε₂ of the transitions between bands is already over 1 at 0.3 eV, the lowest energy that is looked at, so no onset is given. But it falls under 1 higher up. Counting only energies below 5 eV, it stays there longest from 0.40 eV, and that stretch ends at 3.34 eV. It stays under 1 from the plasmon up to 3.34 eV, which is a clear window of 1.61 eV.", "At 633 nm, depending on the polarisation, it reflects 1% along a, 3% along b and 6% along c, a contrast of 5 points.", "Between 0.5 and 5 eV, a small sphere of it in water absorbs with its most prominent peak at 1.37 eV, where its cross-section for each volume is 109 μm² per μm³ and ε is −3.6 + 0.71i for the polarisation that absorbs most. The sphere's plasmon needs ε₁ near −3.5 and a small ε₂.", "From 7.36 eV to 8 eV, the highest that is looked at, ε₁ is negative for one polarisation and positive for another, and that is the widest of several such stretches. But to count as hyperbolic it has to be larger in size than ε₂ in both, and no such range is 0.05 eV wide. Within that stretch it comes nearest at 7.56 eV, where ε is −0.33 + 6.9i along a, −0.44 + 6.5i along b and 0.45 + 6.7i along c.", "The remaining notes are on the crystal's structure and ground state.", "Another structure of this formula, one from OQMD in space group P-3m1, lies 10 meV per atom below the crystal."]}, "run_times": {"this_property": ["r²SCAN+rVV10 single point with independent-particle optics (6 atoms, 432 k-points, 98 bands, k·p interpolation between the k-points): 72 s on 4 vCPUs (AMD EPYC)."]}}